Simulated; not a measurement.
{"formula": "C7H4O6Ru", "space_group": "P2_1/c", "property": "Mössbauer parameters", "of": {"nucleus": "99Ru"}, "method": {"name": "r²SCAN+rVV10", "program": "dft", "known_error": "In our tests its isomer shifts missed 11 measured ones by 0.06 mm/s on average, of a range of 1.9."}, "notes": ["The parameters are for atoms at rest. Velocities are for the γ ray of 89.4 keV. The coupling is eQVzz, for the excited level's tabulated quadrupole moment Q of +231 mb (Stone, IAEA, INDC(NDS)-0833, 2021).", "The isomer shift is against Ru metal, from the density at the nucleus by a straight line that is fitted to the measured shifts of 11 sites. Four of those are complex ions, which we calculated in salts of our own choice. We haven't compared this nucleus's calculated couplings with measured ones.", "Where the asymmetry is near 1, the signs and Vzz's axis say little.", "The remaining notes are on the crystal's structure and ground state.", "In a crystal of molecules, the gap in r²SCAN+rVV10 was typically 35 to 45% narrower than by G₀W₀ in our tests."], "values": {"sites": {"Ru": {"isomer_shift_mm_per_s": -0.09, "quadrupole_coupling_mm_per_s": -0.73, "Vzz_1e21_V_per_m2": -9.39, "asymmetry": 0.85, "Vzz_axis": "at 60° to its shortest bond (to C)"}}}, "structure": {"cell": {"a": 8.119, "b": 10.724, "c": 12.014, "beta": 123.94}, "sites": [["Ru", "4e", 0.1516, 0.1379, 0.2807], ["H", "4e", 0.1397, 0.2489, 0.4858], ["H", "4e", 0.3069, 0.0416, 0.538], ["H", "4e", 0.3662, 0.5269, 0.5028], ["H", "4e", 0.5077, 0.1121, 0.5334], ["C", "4e", 0.0224, 0.7513, 0.3641], ["C", "4e", 0.065, 0.5733, 0.2111], ["C", "4e", 0.1558, 0.516, 0.6996], ["C", "4e", 0.2607, 0.2346, 0.4735], ["C", "4e", 0.3529, 0.1151, 0.4992], ["C", "4e", 0.3718, 0.1515, 0.9903], ["C", "4e", 0.3834, 0.1899, 0.2826], ["O", "4e", 0.1189, 0.6787, 0.9478], ["O", "4e", 0.1611, 0.6084, 0.6545], ["O", "4e", 0.1896, 0.5316, 0.2059], ["O", "4e", 0.2878, 0.0491, 0.9974], ["O", "4e", 0.4685, 0.6506, 0.5004], ["O", "4e", 0.4841, 0.7133, 0.2221]], "relaxed_in": "r²SCAN+rVV10", "starting_structure": "a measured one from the Crystallography Open Database"}, "ground_state": {"method": "r²SCAN+rVV10", "program": "dft", "energy_above_hull_meV_per_atom": 224, "magnetic_order": "none"}, "notes_on_the_results": {"notes": ["By Löwdin's projections, Ru's d orbitals hold 7.04 electrons, and dxy + dx²−y² − (dxz + dyz)/2 − dz² is −0.19, with z along the axis of Vzz. These counts move charge from anions to cations, so they compare only between sites with like neighbours, and to about 0.03 electron. A positive imbalance makes Vzz more positive, but uneven p orbitals, which aren't counted, often outweigh it.", "The remaining notes are on the crystal's structure and ground state.", "Its volume ends 8% smaller than in the measured structure from which it began. The calculation leaves out thermal and zero-point expansion."]}, "run_times": {"this_property": ["r²SCAN+rVV10 single point with electric field gradients (72 atoms, 54 k-points): 49 s on 16 vCPUs (Intel Xeon).", "r²SCAN+rVV10 single point (72 atoms, 54 k-points): 82 s on 16 vCPUs (Intel Xeon).", "Together these used 35 vCPU-minutes."]}}